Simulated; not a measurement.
{"formula": "KMgIrCl6", "space_group": "P-31c", "property": "Mössbauer parameters", "of": {"nucleus": "193Ir"}, "method": {"name": "r²SCAN+rVV10", "program": "dft", "known_error": "These runs use's own PAW data, which differ from the ground state's."}, "notes": ["Spin–orbit coupling is left out, which can move the gradients at and beside Ir. In our tests it moved some heavy elements' by next to nothing, and Bi's in Bi₂Se₃ by over half.", "The remaining notes are on the crystal's structure and ground state.", "In our tests on compounds of Rh, Ir, Pd, Pt or Au with oxygen or a halogen, the gap in r²SCAN+rVV10 was typically 30 to 50% narrower than HSE06's, which may itself be too wide.", "With spin–orbit coupling a gap in r²SCAN+rVV10 is usually too narrow, so it needn't be nearer the real one than the gap without."], "values": {"sites": {"Ir": {"isomer_shift_mm_per_s": -2.04, "quadrupole_splitting_mm_per_s": 0.15, "Vzz_1e21_V_per_m2": 0.99, "asymmetry": 0, "Vzz_axis": "along c"}}}, "structure": {"cell": {"a": 6.256, "c": 13.751}, "sites": [["K", "2b", 0, 0, 0], ["Mg", "2c", "1/3", "2/3", 0.25], ["Ir", "2d", "2/3", "1/3", 0.25], ["Cl", "12i", 0.0166, 0.37, 0.651]], "relaxed_in": "r²SCAN+rVV10", "starting_structure": "a calculated one from the Alexandria database"}, "ground_state": {"method": "r²SCAN+rVV10", "program": "dft", "energy_above_hull_meV_per_atom": 26, "magnetic_order": "none"}, "notes_on_the_results": {"notes": ["The parameters are for atoms at rest. Velocities are for the γ ray of 73 keV. The splitting has the sign of eQVzz, for the ground level's tabulated quadrupole moment Q of +751 mb (Stone, IAEA, INDC(NDS)-0833, 2021).", "By Löwdin's projections in the DFT code, Ir's d orbitals hold 7.65 electrons, and dxy + dx²−y² − (dxz + dyz)/2 − dz² is +0.03, with z along the axis of Vzz. These counts move charge from anions to cations, so they compare only between sites with like neighbours, and to about 0.03 electron. A positive imbalance makes Vzz more positive, but uneven p orbitals, which aren't counted, often outweigh it.", "The isomer shift is against Ir metal, from the density at the nucleus by a straight line that is fitted to the measured shifts of 7 sites. So few sites make the known error itself unsure, and five of them are complex ions, which we calculated in salts of our own choice."]}, "run_times": {"this_property": ["r²SCAN+rVV10 single point with electric field gradients (18 atoms, 108 k-points): 28 s on 4 vCPUs (Intel Xeon).", "r²SCAN+rVV10 single point (18 atoms, 108 k-points): 6 s on 16 vCPUs (AMD EPYC).", "Together these used 3.5 vCPU-minutes."]}}